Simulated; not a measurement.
{"formula": "Ti3AlC4", "space_group": "Pm-3m", "property": "dilute substitutional solute", "of": {"solute": "Cu"}, "method": {"name": "r²SCAN supercell, relaxed in a fixed cell and corrected for its strain", "program": "dft", "known_error": "In pure non-magnetic metals, plain r²SCAN missed 22 measured heats of solution by 0.13 eV on average and up to 0.5, 32 changes of volume by 0.6 Å³ and up to 3.8, with transition metals' the worst, and 18 bindings with a vacancy by 0.07 eV and up to 0.2, and all three heats at saturation were 0.3 to 0.7 eV too high; no compound was checked."}, "notes": ["One atom of Cu took the place of one of C or Al or Ti in a supercell of 72 atoms that repeats every 9.6 Å, and the atoms were relaxed in the fixed cell. Each of four unlike sites was calculated.", "No site between the atoms was calculated. Each relaxation kept its starting symmetry, so a lower form with less would have been missed. Zero-point motion and the entropy of vibrations are left out.", "An element's sites are numbered in the order in which the structure lists them."], "caution": "Some of these results are doubtful; see the notes after them.", "structure": {"cell": {"a": 4.314}, "sites": [["Ti", "3c", 0, 0.5, 0.5], ["Al", "1a", 0, 0, 0], ["C", "1b", 0.5, 0.5, 0.5], ["C", "3d", 0.5, 0, 0]], "relaxed_in": "r²SCAN", "starting_structure": "an ordered model of a disordered alloy, made by putting other elements into a structure from the Materials Project or the Crystallography Open Database and relaxing it with the learned potential PET-OMat"}, "values": {"replaces": "C", "site": ["C", "3d", 0.5, 0, 0], "heat_of_solution_from_its_element_eV": 1.15, "chemical_potential_of_the_replaced_atom_for_that_heat_from_its_element_eV": 0.0, "heat_of_solution_at_saturation_eV": 1.31, "change_of_volume_Å3_per_solute_atom": 9.4, "strongest_binding_with_a_neighbouring_vacancy_that_is_not_rare_at_that_chemical_potential_eV": 0.15, "that_vacancy_is_of": "C"}, "ground_state": {"method": "r²SCAN", "program": "dft", "energy_above_hull_meV_per_atom": 233, "magnetic_order": "none"}, "notes_on_the_results": {"notes": ["Its heat of solution on C2 is 1.15 eV, counted from fcc Cu (space group Fm-3m). That is for the growth of the host that favours the solute most, with a chemical potential, counted from the element at 0 K, of 0.00 eV for C, in equilibrium with solid Al₄C₃ from the Materials Project and solid TiC from the Materials Project. It would be 1.74 eV on Al, 3.74 eV on Ti and 4.28 eV on C1, in the growth that favours each. At saturation the heat on C2 is 1.31 eV, with chemical potentials, counted from the elements at 0 K, of −0.16 eV for Cu and 0.00 eV for C, in equilibrium with solid Al₄C₃ from the Materials Project, solid TiC from the Materials Project and solid Cu₉Al₄ from the Materials Project. The higher that is, the less dissolves. The host lies 233 meV per atom above its competing phases, which set the chemical potentials. Its own atoms' are on average that much higher, and one element's may be several times that, which would shift the heats.", "Relaxing moves the nearest atoms: 4 Ti by 0.24 Å outwards on average; 2 Al by 0.23 Å outwards on average. By the cell's stress and the host's bulk modulus, each atom of Cu would swell the crystal by 9.4 Å³, or 93% of a mean atom's volume. For the fixed cell's strain, 0.06 eV has been taken off its energy there. For so large a misfit, larger cells changed the heats by up to 0.2 eV in our tests. The Cu has next to no moment.", "Its binding energy with a vacancy of C2 at 3.05 Å is 0.15 eV, so they attract. There the Cu, which is on C2, moves 0.53 Å towards the empty site, which is 17% of the way. With other neighbours it is 0.20 eV for C1 at 3.05 Å. Each is counted from the solute and the vacancy in cells of their own, with every cell corrected for its strain. A lone vacancy takes −1.74 eV on C2, 1.42 eV on C1, 5.60 eV on Al and 7.38 eV on Ti, in the growth for which the heat of solution is given. A kind that takes over 0.3 eV more than the cheapest is rare, and its binding doesn't count.", "With a vacancy of Ti at 2.16 Å, the Cu moves over half way into the empty site, and the cell lies 7.41 eV under the two apart. That can part into other defects than those two, so it isn't counted as a binding, though it may be bound. With a vacancy of Al at 2.16 Å, the Cu moves over half way into the empty site, and the cell lies 6.90 eV under the two apart. That can part into other defects than those two, so it isn't counted as a binding, though it may be bound."]}, "run_times": {"this_property": ["Choice of a supercell: 2 s on 16 vCPUs (AMD EPYC).", "r²SCAN single point, 29 runs: from 17 s (8 atoms, 1,944 k-points) to 5.5 min (71 atoms, 6×6×6 k-mesh) on 16 vCPUs, summing to 56 min.", "r²SCAN single point, 2 runs (72 atoms, 3×3×3 k-mesh, spin-polarised): 43 s to 2.2 min each on 4 vCPUs.", "r²SCAN relaxation in a fixed cell, 20 runs (3×3×3 k-mesh): from 18 s (71 atoms, 6 steps) to 3.4 min (71 atoms, 15 steps) on 16 vCPUs, summing to 22 min.", "r²SCAN relaxation in a fixed cell, 2 runs (72 atoms, 3×3×3 k-mesh): 48 s (6 steps) and 59 s (5 steps) on 4 vCPUs.", "r²SCAN relaxation in a fixed cell, 2 runs (72 atoms, 3×3×3 k-mesh): 3 s (4 steps) and 4 s (6 steps) on one H100 GPU.", "Together these used 21 vCPU-hours and 8 s of an H100.", "Its runs, timed or not, include those on the perfect crystal, but not any shared ones behind its elements' energies and its competing phases."]}}